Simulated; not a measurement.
{"formula": "Sr2O(CN2)", "space_group": "R-3m", "property": "point defect", "of": {"defect": "N on O's site"}, "method": {"name": "HSE06 supercell at one k-point, with the atoms held where r²SCAN left them after a search in PBEsol, and corrected for its size", "program": "VASP 6.6.1, with our DFT code for the band gap and the permittivities, and pydefect 0.10.1 for the correction"}, "notes": ["Charges from +3 to −1 were calculated, in a supercell of 48 atoms whose images lie 9.9 Å apart. There, at one mean-value k-point, away from Γ, VASP relaxed 19 defect structures with PBEsol, and then, with r²SCAN, the best at each charge that the defect held. A relaxation stops, often at its first step in the second functional, once it is predicted to gain under 4 meV more in the first or 8 meV in the second, and that gain is counted. One that runs out of steps may have up to 50 meV left. The size correction (after Kumagai and Oba) uses a static permittivity of 10.6 to 11.8 by axis.", "Each charge's spin was chosen at a k-point that splits degenerate levels, and in PBEsol unless another came close there, so a higher one may be the true one. Only the nearest neighbours are listed, so longer bonds may be left out.", "The remaining notes are on the crystal's structure and ground state.", "The gap in r²SCAN is typically 20 to 30% too narrow, by our tests."], "caution": "Some of these results are doubtful; see the notes after them.", "structure": {"cell": {"a": 3.806, "c": 24.217}, "sites": [["Sr", "6c", 0, 0, 0.2268], ["C", "3a", 0, 0, 0], ["O", "3b", 0, 0, 0.5], ["N", "6c", 0, 0, 0.0507]], "relaxed_in": "r²SCAN", "starting_structure": "a calculated one, made by putting other elements into a structure from the Materials Project or the Crystallography Open Database and relaxing it with the learned potential PET-OMat"}, "values": {"host_band_gap_eV": 4.91, "stable_charges": null, "transition_levels": [{"charges": "+3/0", "above_valence_band_eV": null, "below_conduction_band_eV": null}, {"charges": "0/-1", "above_valence_band_eV": 2.16, "below_conduction_band_eV": 2.75}]}, "ground_state": {"method": "r²SCAN", "program": "our DFT code", "energy_above_hull_meV_per_atom": 27, "magnetic_order": "none"}, "notes_on_the_results": {"notes": ["VASP then ran HSE06 on five of the defect's structures and on the perfect cell, with the atoms held. Those are the states that were stable in r²SCAN or might become so, and the hybrid hasn't tested any other charge. The valence-band top is the perfect cell's highest level, moved by r²SCAN's step from its k-point to the true top, and the gap of 4.9 eV is HSE06's by our DFT code.", "The study in r²SCAN has these doubts. The closed shell at a charge of +1 came out unstable beside a stable open one, from whose structure it wasn't started. So a lower form or spin of it may have been missed, and its energy and levels aren't settled. The hybrid ran only on its structures, so a level beside a charge of +1 isn't settled here either.", "As the Fermi level rises through the gap, the defect's charge seems to go from +3 to 0, then −1. (+3/0) isn't settled, and came out 0.75 eV above the valence-band top and 4.17 eV below the conduction-band bottom. It takes more than one electron at once (negative U), and there the charge +2 lies 0.19 eV higher and +1 lies 1.10 eV higher. (0/−1) lies 2.16 eV above the valence-band top and 2.75 eV below the conduction-band bottom.", "Counting from the valence-band top, the study from r²SCAN's energies, in the same gap, has (+3/0) at 0.62 eV; (0/−1) at 2.14 eV. Not all of that study's levels are settled.", "At a charge of −1, it has 6 Sr at 2.60 Å, where O had 6 Sr at 2.64 Å. At a charge of 0, with one unpaired electron and 92% of the atoms' spin on one N, it has 6 Sr at 2.68 Å, where O had 6 Sr at 2.64 Å. At a charge of +3, with two unpaired electrons and 95% of the atoms' spin on one N and one O, it has 1 O at 1.27 Å and 4 Sr at 2.70 to 2.83 Å, where O had 6 Sr at 2.64 Å (of which 2 Sr are now 3.04 to 3.36 Å away), and lies 0.3 Å off the site, and one O atom has moved 2.8 Å towards the defect's site.", "At a charge of +3, HSE06 leaves a force of 1.2 eV/Å, net of any in the perfect cell, on an atom, so that state might gain up to some tenths of an eV by relaxing.", "HSE06 often makes so wide a gap too narrow, by a few tenths of an eV or, in the widest, by over 2 eV, so levels may lie further from one edge or both than is given, and one just inside the true gap may be missed."], "on_the_method": {"known_error": "This sort of defect wasn't checked systematically, but donors' levels deeper than 0.1 eV were 0.3 eV from measured ones on average, and anion vacancies' 0.5 eV."}}, "run_times": {"this_property": ["Our DFT code, r²SCAN single point (6 atoms, 100 k-points): 4 s on 4 vCPUs (AMD EPYC).", "Our DFT code, HSE06 single point with band energies (6 atoms, 50 k-points, bands at 2 k-points): 16 s on 16 vCPUs (AMD EPYC).", "Our DFT code, r²SCAN single point with band energies (6 atoms, 256 k-points, bands at 4 k-points): 6 s on 4 vCPUs (AMD EPYC).", "Our DFT code, r²SCAN DFPT Γ-point phonons, permittivity and Born charges with their ground state (6 atoms, 100 k-points, further k-points of its own for the field's response): 22 s on 4 vCPUs (AMD EPYC).", "pydefect, finite-size charge corrections, 24 runs: 2 to 3 s each on 4 vCPUs, summing to 53 s.", "Its runs, timed or not, include those on the perfect crystal, and the semilocal search for the defect's structures."]}}